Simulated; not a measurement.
{"formula": "C19H11NO2", "space_group": "Pc", "property": "orbital make-up of the electronic states", "method": {"name": "r²SCAN+rVV10, with Löwdin's projections of the states", "program": "our DFT code", "known_error": "In our tests on 61 crystals, our DFT code and VASP agreed within 0.05 eV on a centre and 1 point on a share nine times in ten, but another choice of orbitals often changes a share by 10 to 60% of itself, and typically moves a centre by 0.1 eV, or by 0.3 for an early metal's d and 0.7 for a metal's p."}, "notes": ["Our DFT code projects the states on free atoms' orbitals, made orthogonal by Löwdin's method, and our own script averages over energy, so counts and shares are approximate.", "A shell's centre is the mean energy of the middle 80% of its filled states, over all its element's atoms, and its marks are the means around their 10% and 90% points. Its count includes its share of the bonds, so a formally empty shell has one too.", "Energies are from the valence-band top, and states are counted down to −12 eV. A shell may have gaps between its marks, so its centre is a mean and needn't be a level. Weight in a distant band can pull a mark far out, and the centre too.", "The shares of the highest filled and the lowest empty state are means over any states that are degenerate with them. Those within 0.3 eV can differ, since a flatter band nearby can outweigh that state.", "The rest of the states lies in shells that aren't named, such as most elements' outer s, or in no orbital, as between the atoms."], "caution": "Some of these results are doubtful; see the notes after them.", "values": {"filled_shells": {"C 2p": {"electrons_per_atom": 2.7, "centre_eV": -5.56, "lower_mark_eV": -10.1, "upper_mark_eV": -1.7}, "H 1s": {"electrons_per_atom": 0.7, "centre_eV": -6.73, "lower_mark_eV": -10.5, "upper_mark_eV": -4.1}, "O 2p": {"electrons_per_atom": 4.2, "centre_eV": -6.31, "lower_mark_eV": -10.6, "upper_mark_eV": -2.8}, "N 2p": {"electrons_per_atom": 3.5, "centre_eV": -3.97, "lower_mark_eV": -5.4, "upper_mark_eV": -2.8}}, "shares_within_0.3_eV_of_the_valence_band_top_percent": {"C 2p": 96, "N 2p": 3, "the rest": 1}, "shares_within_0.3_eV_of_the_conduction_band_bottom_percent": {"C 2p": 87, "N 2p": 7, "O 2p": 3, "the rest": 3}, "shares_of_the_highest_filled_state_percent": {"C 2p": 97, "N 2p": 3, "the rest": 1}, "shares_of_the_lowest_empty_state_percent": {"C 2p": 87, "N 2p": 9, "O 2p": 3, "the rest": 2}}, "structure": {"cell": {"a": 5.772, "b": 3.737, "c": 29.77, "beta": 94.27}, "sites": [["C", "2a", 0, -0.0194, 0], ["C", "2a", 0.0388, 0.4003, 0.8009], ["C", "2a", 0.0741, 0.4096, 0.213], ["C", "2a", 0.2409, 0.4361, 0.2875], ["C", "2a", 0.2622, 0.3364, 0.243], ["C", "2a", 0.4715, 0.1837, 0.9336], ["C", "2a", 0.5093, 0.063, 0.8906], ["C", "2a", 0.5574, 0.458, 0.5904], ["C", "2a", 0.6528, 0.1384, 0.966], ["C", "2a", 0.7201, 0.0961, 0.3811], ["C", "2a", 0.7234, 0.3964, 0.6845], ["C", "2a", 0.7776, 0.3938, 0.1045], ["C", "2a", 0.8434, 0.4508, 0.1515], ["C", "2a", 0.8519, 0.3277, 0.7702], ["C", "2a", 0.8663, -0.0232, 0.9579], ["C", "2a", 0.8646, 0.143, 0.0302], ["C", "2a", 0.8696, 0.4226, 0.7251], ["C", "2a", 0.8994, 0.1419, 0.4141], ["C", "2a", 0.9152, 0.2164, 0.0764], ["H", "2a", 0.028, 0.3266, 0.8359], ["H", "2a", 0.0611, 0.2671, 0.4063], ["H", "2a", 0.0825, 0.1191, 0.0901], ["H", "2a", 0.1726, 0.1215, 0.5085], ["H", "2a", 0.3103, 0.3083, 0.9416], ["H", "2a", 0.3838, 0.3854, 0.3124], ["H", "2a", 0.4168, 0.207, 0.2324], ["H", "2a", 0.3727, 0.0923, 0.8639], ["H", "2a", 0.5512, 0.2839, 0.6795], ["H", "2a", 0.6968, 0.1987, 0.7808], ["H", "2a", 0.7429, 0.1885, 0.3472], ["O", "2a", 0.0579, 0.3318, 0.1681], ["O", "2a", 0.6518, 0.2407, 0.0098], ["N", "2a", 0.3797, 0.3208, 0.582]], "relaxed_in": "r²SCAN+rVV10", "starting_structure": "a measured one from the Crystallography Open Database"}, "ground_state": {"method": "r²SCAN+rVV10", "program": "our DFT code", "energy_above_hull_meV_per_atom": 266, "magnetic_order": "none"}, "notes_on_the_results": {"notes": ["What a shell has below the lowest energy that is counted, as in the 2s bands of N, O and F, is left out, so its count can be short. That limit may run through a band here, so the marks and centres of C 2p, H 1s and O 2p may depend on it.", "The remaining notes are on the crystal's structure and ground state.", "Its volume ends 7% smaller than in the measured structure from which it began. The calculation leaves out thermal and zero-point expansion.", "In our tests on crystals of molecules, so narrow a gap in r²SCAN+rVV10 was typically 25 to 40% narrower than HSE06's, which may itself be too narrow."]}, "run_times": {"this_property": ["Our DFT code, r²SCAN+rVV10 single point with density of states (66 atoms, 105 k-points, 450-point k-mesh for the density of states): 7.9 min on 16 vCPUs (Intel Xeon)."]}}